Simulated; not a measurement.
{"material": "amorphous Ta₀.₉Zr₀.₁O₂.₄₅ on 4H-SiC", "family": "amorphous insulators on GaN and silicon carbide", "design": {"channel": "4H-SiC", "host": "Ta", "guest": "Zr", "share": 0.1, "nitrogen": 0}, "what": "one periodic stack of amorphous Ta₀.₉Zr₀.₁O₂.₄₅ and 4H-SiC(0001), with two interfaces", "formula": "Ta24Zr3C120H24O78Si120", "method": "Quenched from the melt with the learned potential PET-MAD, and partly relaxed in r²SCAN with the channel's inner planes held. The barriers use this stack's line-up, HSE06 edges for the channel, and dielectric-dependent PBE0 edges for the vibrating glass. The channel is two mirrored halves, whose backs are capped with hydrogen and face each other across a gap.", "check_against_measurements": {"summary": "Barriers for holes were compared with 18 photoemission values from three groups, mostly of simple oxides on GaN. A change of insulator within one group's values was 0.63 eV off, against 1.03 eV for predicting no change, but among the metal oxides alone it was hardly better than predicting no change. Barriers for electrons failed the same check (1.6 eV off, no better than no change), and oxynitrides, the interface's own dipole and the other properties are unchecked.", "properties": {"barrier for holes": {"bar": "missed, with an error in a change of 0.63 eV, where 0.5 was allowed and predicting no change gives 1.03", "least_change_taken_as_resolved": "0.65 eV"}}, "failed": {"barrier for electrons": "an error in a change of 1.63 eV, against a bar of 0.50 and 1.60 for predicting no change"}}, "caveats": ["The hybrid's gaps of these glasses can miss those of real films by about 2 eV either way. Silica's is 9.9 eV against a measured 8.9 (Afanas'ev and Stesmans, 2000), and MgO's barriers on GaN are 2.3 eV for holes and 0.1 for electrons, against a measured 1.2 and 2.8 (Supardan and colleagues, 2019)."], "caution": "Some of these results are doubtful; see the notes after them.", "quench_ps": 14.1, "barriers_ev": {"electrons": 0.358, "holes": 2.133}, "r2scan_gap_at_one_k_point_ev": 2.512, "largest_force_left_ev_angstrom": 0.45, "structure_from_learned_potential": {"lattice_angstrom": [[9.228, 5.328, 0.0], [-9.228, 5.328, 0.0], [0.0, 0.0, 45.654]], "sites_fractional": [["Si", 0.9995, 0.4998, 0.6], ["Si", 0.1612, 0.832, 0.5995], ["Si", 0.999, 0.9979, 0.6002], ["Si", 0.1621, 0.333, 0.6001], ["Si", 0.3287, 0.6697, 0.6003], ["Si", 0.3339, 0.1709, 0.6009], ["Si", 0.4979, 0.5016, 0.6004], ["Si", 0.6604, 0.8296, 0.6006], ["Si", 0.4998, 0.0017, 0.6007], ["Si", 0.6619, 0.3318, 0.6013], ["Si", 0.8297, 0.6681, 0.5998], ["Si", 0.8322, 0.1684, 0.6002], ["C", 0.1632, 0.667, 0.5857], ["C", 0.331, 0.0009, 0.5877], ["C", 0.1652, 0.1669, 0.587], ["C", 0.331, 0.5017, 0.5874], ["C", 0.4973, 0.8339, 0.5866], ["C", 0.4993, 0.3359, 0.5864], ["C", 0.6633, 0.6662, 0.5861], ["C", 0.8303, 0.9989, 0.5878], ["C", 0.6657, 0.1684, 0.5865], ["C", 0.8305, 0.4993, 0.5879], ["C", 0.9968, 0.8324, 0.5854], ["C", 0.9971, 0.3333, 0.5857], ["Si", 0.166, 0.6666, 0.5449], ["Si", 0.3329, 0.0003, 0.5457], ["Si", 0.1665, 0.1666, 0.5455], ["Si", 0.333, 0.5004, 0.5455], ["Si", 0.4995, 0.8334, 0.5453], ["Si", 0.5001, 0.3339, 0.5453], ["Si", 0.666, 0.6665, 0.545], ["Si", 0.8326, 0.9997, 0.5457], ["Si", 0.6666, 0.1673, 0.5453], ["Si", 0.8326, 0.4996, 0.5457], ["Si", 0.9995, 0.8331, 0.5448], ["Si", 0.9994, 0.3333, 0.5449], ["C", 0.1667, 0.5, 0.5314], ["C", 0.3333, 0.8333, 0.5314], ["C", 0.1667, 1.0, 0.5314], ["C", 0.3333, 0.3333, 0.5314], ["C", 0.5, 0.6667, 0.5314], ["C", 0.5, 0.1667, 0.5314], ["C", 0.6667, 0.5, 0.5314], ["C", 0.8333, 0.8333, 0.5314], ["C", 0.6667, 1.0, 0.5314], ["C", 0.8333, 0.3333, 0.5314], ["C", 0.0, 0.6667, 0.5314], ["C", 0.0, 0.1667, 0.5314], ["Si", 0.1667, 0.5, 0.49], ["Si", 0.3333, 0.8333, 0.49], ["Si", 0.1667, 1.0, 0.49], ["Si", 0.3333, 0.3333, 0.49], ["Si", 0.5, 0.6667, 0.49], ["Si", 0.5, 0.1667, 0.49], ["Si", 0.6667, 0.5, 0.49], ["Si", 0.8333, 0.8333, 0.49], ["Si", 0.6667, 1.0, 0.49], ["Si", 0.8333, 0.3333, 0.49], ["Si", 0.0, 0.6667, 0.49], ["Si", 0.0, 0.1667, 0.49], ["C", 0.1667, 0.6667, 0.4761], ["C", 0.3333, 0.0, 0.4761], ["C", 0.1667, 0.1667, 0.4761], ["C", 0.3333, 0.5, 0.4761], ["C", 0.5, 0.8333, 0.4761], ["C", 0.5, 0.3333, 0.4761], ["C", 0.6667, 0.6667, 0.4761], ["C", 0.8333, 0.0, 0.4761], ["C", 0.6667, 0.1667, 0.4761], ["C", 0.8333, 0.5, 0.4761], ["C", 0.0, 0.8333, 0.4761], ["C", 0.0, 0.3333, 0.4761], ["Si", 0.1667, 0.6667, 0.4348], ["Si", 0.3333, 0.0, 0.4348], ["Si", 0.1667, 0.1667, 0.4348], ["Si", 0.3333, 0.5, 0.4348], ["Si", 0.5, 0.8333, 0.4348], ["Si", 0.5, 0.3333, 0.4348], ["Si", 0.6667, 0.6667, 0.4348], ["Si", 0.8333, 0.0, 0.4348], ["Si", 0.6667, 0.1667, 0.4348], ["Si", 0.8333, 0.5, 0.4348], ["Si", 0.0, 0.8333, 0.4348], ["Si", 0.0, 0.3333, 0.4348], ["C", 1.0, 0.5, 0.4211], ["C", 0.1667, 0.8333, 0.4211], ["C", 0.0, 0.0, 0.4211], ["C", 0.1667, 0.3333, 0.4211], ["C", 0.3333, 0.6667, 0.4211], ["C", 0.3333, 0.1667, 0.4211], ["C", 0.5, 0.5, 0.4211], ["C", 0.6667, 0.8333, 0.4211], ["C", 0.5, 1.0, 0.4211], ["C", 0.6667, 0.3333, 0.4211], ["C", 0.8333, 0.6667, 0.4211], ["C", 0.8333, 0.1667, 0.4211], ["Si", 1.0, 0.5, 0.3797], ["Si", 0.1667, 0.8333, 0.3797], ["Si", 0.0, 0.0, 0.3797], ["Si", 0.1667, 0.3333, 0.3797], ["Si", 0.3333, 0.6667, 0.3797], ["Si", 0.3333, 0.1667, 0.3797], ["Si", 0.5, 0.5, 0.3797], ["Si", 0.6667, 0.8333, 0.3797], ["Si", 0.5, 1.0, 0.3797], ["Si", 0.6667, 0.3333, 0.3797], ["Si", 0.8333, 0.6667, 0.3797], ["Si", 0.8333, 0.1667, 0.3797], ["C", 0.1667, 0.6667, 0.3658], ["C", 0.3333, 0.0, 0.3658], ["C", 0.1667, 0.1667, 0.3658], ["C", 0.3333, 0.5, 0.3658], ["C", 0.5, 0.8333, 0.3658], ["C", 0.5, 0.3333, 0.3658], ["C", 0.6667, 0.6667, 0.3658], ["C", 0.8333, 0.0, 0.3658], ["C", 0.6667, 0.1667, 0.3658], ["C", 0.8333, 0.5, 0.3658], ["C", 0.0, 0.8333, 0.3658], ["C", 0.0, 0.3333, 0.3658], ["H", 0.1667, 0.6667, 0.3424], ["H", 0.3333, 0.0, 0.3424], ["H", 0.1667, 0.1667, 0.3424], ["H", 0.3333, 0.5, 0.3424], ["H", 0.5, 0.8333, 0.3424], ["H", 0.5, 0.3333, 0.3424], ["H", 0.6667, 0.6667, 0.3424], ["H", 0.8333, 0.0, 0.3424], ["H", 0.6667, 0.1667, 0.3424], ["H", 0.8333, 0.5, 0.3424], ["H", 0.0, 0.8333, 0.3424], ["H", 0.0, 0.3333, 0.3424], ["Si", 0.0, 0.5032, 0.0004], ["Si", 0.1718, 0.8422, 0.9991], ["Si", 0.0038, 0.0063, 0.9994], ["Si", 0.1655, 0.3376, 0.9996], ["Si", 0.3362, 0.6718, 0.0004], ["Si", 0.334, 0.169, 0.9995], ["Si", 0.5022, 0.5056, 0.0013], ["Si", 0.668, 0.8386, 0.0002], ["Si", 0.5022, 0.0029, 0.0021], ["Si", 0.6697, 0.3435, 0.9973], ["Si", 0.8343, 0.67, 0.9995], ["Si", 0.8321, 0.1705, 0.9993], ["C", 0.1689, 0.6725, 0.013], ["C", 0.3357, 0.0046, 0.0145], ["C", 0.1687, 0.1716, 0.0135], ["C", 0.3338, 0.5038, 0.0138], ["C", 0.5019, 0.8356, 0.0149], ["C", 0.5015, 0.3369, 0.0126], ["C", 0.6696, 0.6725, 0.014], ["C", 0.8353, 0.0043, 0.0129], ["C", 0.6678, 0.1745, 0.0129], ["C", 0.8339, 0.5041, 0.0135], ["C", 0.002, 0.8374, 0.0126], ["C", 0.9985, 0.3352, 0.0139], ["Si", 0.1672, 0.668, 0.0548], ["Si", 0.3334, 0.0006, 0.0553], ["Si", 0.167, 0.1676, 0.0549], ["Si", 0.3332, 0.5005, 0.0551], ["Si", 0.5002, 0.8332, 0.0557], ["Si", 0.5004, 0.3335, 0.0546], ["Si", 0.6674, 0.6679, 0.0552], ["Si", 0.8339, 0.0008, 0.0548], ["Si", 0.6673, 0.1691, 0.0547], ["Si", 0.833, 0.5002, 0.0548], ["Si", 0.0004, 0.8339, 0.0546], ["Si", 0.9994, 0.3332, 0.055], ["C", 0.1667, 0.5, 0.0688], ["C", 0.3333, 0.8333, 0.0688], ["C", 0.1667, 1.0, 0.0688], ["C", 0.3333, 0.3333, 0.0688], ["C", 0.5, 0.6667, 0.0688], ["C", 0.5, 0.1667, 0.0688], ["C", 0.6667, 0.5, 0.0688], ["C", 0.8333, 0.8333, 0.0688], ["C", 0.6667, 1.0, 0.0688], ["C", 0.8333, 0.3333, 0.0688], ["C", 0.0, 0.6667, 0.0688], ["C", 0.0, 0.1667, 0.0688], ["Si", 0.1667, 0.5, 0.1103], ["Si", 0.3333, 0.8333, 0.1103], ["Si", 0.1667, 1.0, 0.1103], ["Si", 0.3333, 0.3333, 0.1103], ["Si", 0.5, 0.6667, 0.1103], ["Si", 0.5, 0.1667, 0.1103], ["Si", 0.6667, 0.5, 0.1103], ["Si", 0.8333, 0.8333, 0.1103], ["Si", 0.6667, 1.0, 0.1103], ["Si", 0.8333, 0.3333, 0.1103], ["Si", 0.0, 0.6667, 0.1103], ["Si", 0.0, 0.1667, 0.1103], ["C", 0.1667, 0.6667, 0.1241], ["C", 0.3333, 0.0, 0.1241], ["C", 0.1667, 0.1667, 0.1241], ["C", 0.3333, 0.5, 0.1241], ["C", 0.5, 0.8333, 0.1241], ["C", 0.5, 0.3333, 0.1241], ["C", 0.6667, 0.6667, 0.1241], ["C", 0.8333, 0.0, 0.1241], ["C", 0.6667, 0.1667, 0.1241], ["C", 0.8333, 0.5, 0.1241], ["C", 0.0, 0.8333, 0.1241], ["C", 0.0, 0.3333, 0.1241], ["Si", 0.1667, 0.6667, 0.1655], ["Si", 0.3333, 0.0, 0.1655], ["Si", 0.1667, 0.1667, 0.1655], ["Si", 0.3333, 0.5, 0.1655], ["Si", 0.5, 0.8333, 0.1655], ["Si", 0.5, 0.3333, 0.1655], ["Si", 0.6667, 0.6667, 0.1655], ["Si", 0.8333, 0.0, 0.1655], ["Si", 0.6667, 0.1667, 0.1655], ["Si", 0.8333, 0.5, 0.1655], ["Si", 0.0, 0.8333, 0.1655], ["Si", 0.0, 0.3333, 0.1655], ["C", 1.0, 0.5, 0.1791], ["C", 0.1667, 0.8333, 0.1791], ["C", 0.0, 0.0, 0.1791], ["C", 0.1667, 0.3333, 0.1791], ["C", 0.3333, 0.6667, 0.1791], ["C", 0.3333, 0.1667, 0.1791], ["C", 0.5, 0.5, 0.1791], ["C", 0.6667, 0.8333, 0.1791], ["C", 0.5, 1.0, 0.1791], ["C", 0.6667, 0.3333, 0.1791], ["C", 0.8333, 0.6667, 0.1791], ["C", 0.8333, 0.1667, 0.1791], ["Si", 1.0, 0.5, 0.2206], ["Si", 0.1667, 0.8333, 0.2206], ["Si", 0.0, 0.0, 0.2206], ["Si", 0.1667, 0.3333, 0.2206], ["Si", 0.3333, 0.6667, 0.2206], ["Si", 0.3333, 0.1667, 0.2206], ["Si", 0.5, 0.5, 0.2206], ["Si", 0.6667, 0.8333, 0.2206], ["Si", 0.5, 1.0, 0.2206], ["Si", 0.6667, 0.3333, 0.2206], ["Si", 0.8333, 0.6667, 0.2206], ["Si", 0.8333, 0.1667, 0.2206], ["C", 0.1667, 0.6667, 0.2344], ["C", 0.3333, 0.0, 0.2344], ["C", 0.1667, 0.1667, 0.2344], ["C", 0.3333, 0.5, 0.2344], ["C", 0.5, 0.8333, 0.2344], ["C", 0.5, 0.3333, 0.2344], ["C", 0.6667, 0.6667, 0.2344], ["C", 0.8333, 0.0, 0.2344], ["C", 0.6667, 0.1667, 0.2344], ["C", 0.8333, 0.5, 0.2344], ["C", 0.0, 0.8333, 0.2344], ["C", 0.0, 0.3333, 0.2344], ["H", 0.1667, 0.6667, 0.2579], ["H", 0.3333, 0.0, 0.2579], ["H", 0.1667, 0.1667, 0.2579], ["H", 0.3333, 0.5, 0.2579], ["H", 0.5, 0.8333, 0.2579], ["H", 0.5, 0.3333, 0.2579], ["H", 0.6667, 0.6667, 0.2579], ["H", 0.8333, 0.0, 0.2579], ["H", 0.6667, 0.1667, 0.2579], ["H", 0.8333, 0.5, 0.2579], ["H", 0.0, 0.8333, 0.2579], ["H", 0.0, 0.3333, 0.2579], ["O", 0.5775, 0.085, 0.9172], ["O", 0.2243, 0.196, 0.9118], ["O", 0.3104, 0.6789, 0.6357], ["O", 0.0092, 0.868, 0.9149], ["O", 0.1376, 0.7866, 0.7938], ["O", 0.1759, 0.687, 0.9212], ["O", 0.4318, 0.3156, 0.8572], ["O", 0.3064, 0.8179, 0.6888], ["O", 0.8422, 0.2988, 0.6845], ["O", 0.87, 0.7767, 0.8201], ["O", 0.9979, 0.3733, 0.9037], ["Ta", 0.8164, 0.3197, 0.8047], ["O", 0.3067, 0.1178, 0.7305], ["O", 0.8365, 0.0851, 0.9044], ["O", 0.3547, 0.197, 0.6363], ["Ta", 0.4425, 0.8356, 0.7152], ["Zr", 0.3624, 0.8791, 0.9341], ["O", 0.5496, 0.3951, 0.7365], ["Ta", 0.1663, 0.0344, 0.936], ["O", 0.9131, 0.2111, 0.7889], ["O", 0.0215, 0.0162, 0.9635], ["Ta", 0.9501, 0.2342, 0.8735], ["O", 0.5836, 0.7387, 0.8341], ["O", 0.3006, 0.7129, 0.7464], ["O", 0.5167, 0.8256, 0.9179], ["Ta", 0.0727, 0.7551, 0.8949], ["O", 0.0018, 0.5005, 0.965], ["Ta", 0.6614, 0.9624, 0.8264], ["O", 0.3746, 0.5333, 0.8664], ["Ta", 0.6189, 0.6815, 0.6692], ["Zr", 0.6572, 0.1387, 0.6673], ["O", 0.2986, 0.6529, 0.8117], ["Ta", 0.085, 0.2188, 0.7816], ["O", 0.0485, 0.0315, 0.7953], ["O", 0.6451, 0.3215, 0.6378], ["Ta", 0.3652, 0.6923, 0.8507], ["O", 0.1927, 0.8699, 0.9633], ["O", 0.3386, 0.5112, 0.9194], ["Ta", 0.6936, 0.0272, 0.9328], ["O", 0.0101, 0.685, 0.6806], ["Ta", 0.0869, 0.894, 0.8168], ["O", 0.501, 0.7004, 0.6974], ["O", 0.6778, 0.3732, 0.9612], ["Ta", 0.177, 0.6093, 0.7791], ["O", 0.5165, 0.5266, 0.9656], ["O", 0.5036, 0.9878, 0.9668], ["Ta", 0.4948, 0.3327, 0.6648], ["Ta", 0.7187, 0.527, 0.9323], ["O", 0.4555, 0.2255, 0.7798], ["O", 0.7624, 0.653, 0.7678], ["Ta", 0.9726, 0.8263, 0.6632], ["O", 0.6406, 0.8046, 0.6362], ["O", 0.5376, 0.5019, 0.7994], ["O", 0.0022, 0.9783, 0.6355], ["O", 0.5165, 0.0138, 0.6358], ["O", 0.7003, 0.8863, 0.7897], ["O", 0.0964, 0.1803, 0.7423], ["Ta", 0.5121, 0.6614, 0.9375], ["O", 0.3439, 0.6759, 0.9637], ["O", 0.4944, 0.8992, 0.8513], ["O", 0.8275, 0.0531, 0.8479], ["O", 0.5047, 0.5047, 0.637], ["O", 0.6895, 0.3925, 0.8124], ["O", 0.8273, 0.6811, 0.6355], ["O", 0.0702, 0.8258, 0.857], ["Ta", 0.0083, 0.3236, 0.6656], ["O", 0.0346, 0.1916, 0.6873], ["O", 0.6724, 0.6762, 0.9189], ["O", 0.8131, 0.1559, 0.9635], ["O", 0.3318, 0.3048, 0.6875], ["Ta", 0.6933, 0.7147, 0.8029], ["O", 0.4897, 0.0027, 0.7399], ["O", 0.6524, 0.1183, 0.8103], ["O", 0.8997, 0.3294, 0.8427], ["Ta", 0.3978, 0.2659, 0.817], ["Ta", 0.1634, 0.6665, 0.6633], ["O", 0.2633, 0.9527, 0.9082], ["O", 0.8053, 0.8057, 0.6835], ["O", 0.6101, 0.9788, 0.6943], ["O", 0.1584, 0.3496, 0.9644], ["O", 0.6215, 0.5143, 0.6828], ["O", 0.7085, 0.306, 0.7606], ["O", 0.8236, 0.6593, 0.9637], ["O", 0.1416, 0.5045, 0.6842], ["O", 0.2511, 0.3012, 0.808], ["Ta", 0.6513, 0.4517, 0.7715], ["O", 0.276, 0.0677, 0.8243], ["O", 0.213, 0.6941, 0.8682], ["Zr", 0.1301, 0.481, 0.9362], ["O", 0.6574, 0.8412, 0.9637], ["O", 0.8781, 0.5836, 0.9066], ["Ta", 0.1735, 0.1532, 0.707], ["O", 0.1425, 0.3293, 0.6352], ["O", 0.132, 0.2698, 0.8679], ["Ta", 0.358, 0.3691, 0.8897], ["O", 0.321, 0.1541, 0.9638], ["O", 0.5292, 0.4095, 0.9104], ["O", 0.0138, 0.5005, 0.6361], ["O", 0.1029, 0.9722, 0.6902], ["O", 0.1393, 0.8139, 0.6355], ["O", 0.9717, 0.498, 0.7874], ["Ta", 0.5006, 0.1865, 0.7391], ["O", 0.8369, 0.181, 0.6365], ["O", 0.1702, 0.4356, 0.7717], ["O", 0.5367, 0.2137, 0.6921]]}, "structure_after_r2scan": {"lattice_angstrom": [[9.228, 5.328, 0.0], [-9.228, 5.328, 0.0], [0.0, 0.0, 45.654]], "sites_fractional": [["Si", 0.997, 0.496, 0.5998], ["Si", 0.1594, 0.8284, 0.5993], ["Si", 0.9971, 0.9944, 0.6001], ["Si", 0.1592, 0.3289, 0.6002], ["Si", 0.327, 0.6659, 0.6], ["Si", 0.3303, 0.1669, 0.6003], ["Si", 0.4954, 0.4967, 0.5999], ["Si", 0.6586, 0.8256, 0.6003], ["Si", 0.4971, 0.9969, 0.6001], ["Si", 0.659, 0.3269, 0.6011], ["Si", 0.8268, 0.6641, 0.5998], ["Si", 0.83, 0.1642, 0.5996], ["C", 0.1613, 0.6636, 0.5857], ["C", 0.3288, 0.9975, 0.5875], ["C", 0.1625, 0.1637, 0.5868], ["C", 0.3287, 0.4978, 0.5875], ["C", 0.4955, 0.8301, 0.5864], ["C", 0.497, 0.3316, 0.5862], ["C", 0.6613, 0.6623, 0.5859], ["C", 0.8287, 0.9954, 0.5877], ["C", 0.6636, 0.1645, 0.5864], ["C", 0.8282, 0.4959, 0.5881], ["C", 0.9948, 0.8288, 0.5856], ["C", 0.9951, 0.3302, 0.5857], ["Si", 0.1656, 0.666, 0.5448], ["Si", 0.3324, 0.9996, 0.5455], ["Si", 0.166, 0.1661, 0.5453], ["Si", 0.3326, 0.4997, 0.5455], ["Si", 0.4993, 0.8326, 0.5452], ["Si", 0.4998, 0.3332, 0.5451], ["Si", 0.6656, 0.6658, 0.5449], ["Si", 0.8324, 0.999, 0.5455], ["Si", 0.6663, 0.1667, 0.5452], ["Si", 0.8322, 0.499, 0.5456], ["Si", 0.9991, 0.8324, 0.5448], ["Si", 0.9991, 0.3328, 0.5448], ["C", 0.1667, 0.5, 0.5314], ["C", 0.3333, 0.8333, 0.5314], ["C", 0.1667, 1.0, 0.5314], ["C", 0.3333, 0.3333, 0.5314], ["C", 0.5, 0.6667, 0.5314], ["C", 0.5, 0.1667, 0.5314], ["C", 0.6667, 0.5, 0.5314], ["C", 0.8333, 0.8333, 0.5314], ["C", 0.6667, 1.0, 0.5314], ["C", 0.8333, 0.3333, 0.5314], ["C", 0.0, 0.6667, 0.5314], ["C", 0.0, 0.1667, 0.5314], ["Si", 0.1667, 0.5, 0.49], ["Si", 0.3333, 0.8333, 0.49], ["Si", 0.1667, 1.0, 0.49], ["Si", 0.3333, 0.3333, 0.49], ["Si", 0.5, 0.6667, 0.49], ["Si", 0.5, 0.1667, 0.49], ["Si", 0.6667, 0.5, 0.49], ["Si", 0.8333, 0.8333, 0.49], ["Si", 0.6667, 1.0, 0.49], ["Si", 0.8333, 0.3333, 0.49], ["Si", 0.0, 0.6667, 0.49], ["Si", 0.0, 0.1667, 0.49], ["C", 0.1667, 0.6667, 0.4761], ["C", 0.3333, 0.0, 0.4761], ["C", 0.1667, 0.1667, 0.4761], ["C", 0.3333, 0.5, 0.4761], ["C", 0.5, 0.8333, 0.4761], ["C", 0.5, 0.3333, 0.4761], ["C", 0.6667, 0.6667, 0.4761], ["C", 0.8333, 0.0, 0.4761], ["C", 0.6667, 0.1667, 0.4761], ["C", 0.8333, 0.5, 0.4761], ["C", 0.0, 0.8333, 0.4761], ["C", 0.0, 0.3333, 0.4761], ["Si", 0.1667, 0.6667, 0.4348], ["Si", 0.3333, 0.0, 0.4348], ["Si", 0.1667, 0.1667, 0.4348], ["Si", 0.3333, 0.5, 0.4348], ["Si", 0.5, 0.8333, 0.4348], ["Si", 0.5, 0.3333, 0.4348], ["Si", 0.6667, 0.6667, 0.4348], ["Si", 0.8333, 0.0, 0.4348], ["Si", 0.6667, 0.1667, 0.4348], ["Si", 0.8333, 0.5, 0.4348], ["Si", 0.0, 0.8333, 0.4348], ["Si", 0.0, 0.3333, 0.4348], ["C", 1.0, 0.5, 0.4211], ["C", 0.1667, 0.8333, 0.4211], ["C", 0.0, 0.0, 0.4211], ["C", 0.1667, 0.3333, 0.4211], ["C", 0.3333, 0.6667, 0.4211], ["C", 0.3333, 0.1667, 0.4211], ["C", 0.5, 0.5, 0.4211], ["C", 0.6667, 0.8333, 0.4211], ["C", 0.5, 1.0, 0.4211], ["C", 0.6667, 0.3333, 0.4211], ["C", 0.8333, 0.6667, 0.4211], ["C", 0.8333, 0.1667, 0.4211], ["Si", 1.0, 0.5, 0.3797], ["Si", 0.1667, 0.8333, 0.3797], ["Si", 0.0, 0.0, 0.3797], ["Si", 0.1667, 0.3333, 0.3797], ["Si", 0.3333, 0.6667, 0.3797], ["Si", 0.3333, 0.1667, 0.3797], ["Si", 0.5, 0.5, 0.3797], ["Si", 0.6667, 0.8333, 0.3797], ["Si", 0.5, 1.0, 0.3797], ["Si", 0.6667, 0.3333, 0.3797], ["Si", 0.8333, 0.6667, 0.3797], ["Si", 0.8333, 0.1667, 0.3797], ["C", 0.1667, 0.6667, 0.3658], ["C", 0.3333, 0.0, 0.3658], ["C", 0.1667, 0.1667, 0.3658], ["C", 0.3333, 0.5, 0.3658], ["C", 0.5, 0.8333, 0.3658], ["C", 0.5, 0.3333, 0.3658], ["C", 0.6667, 0.6667, 0.3658], ["C", 0.8333, 0.0, 0.3658], ["C", 0.6667, 0.1667, 0.3658], ["C", 0.8333, 0.5, 0.3658], ["C", 0.0, 0.8333, 0.3658], ["C", 0.0, 0.3333, 0.3658], ["H", 0.1667, 0.6667, 0.3424], ["H", 0.3333, 0.0, 0.3424], ["H", 0.1667, 0.1667, 0.3424], ["H", 0.3333, 0.5, 0.3424], ["H", 0.5, 0.8333, 0.3424], ["H", 0.5, 0.3333, 0.3424], ["H", 0.6667, 0.6667, 0.3424], ["H", 0.8333, 0.0, 0.3424], ["H", 0.6667, 0.1667, 0.3424], ["H", 0.8333, 0.5, 0.3424], ["H", 0.0, 0.8333, 0.3424], ["H", 0.0, 0.3333, 0.3424], ["Si", 0.0017, 0.5015, 0.9999], ["Si", 0.1723, 0.8393, 0.9993], ["Si", 0.0038, 0.0041, 0.0001], ["Si", 0.1671, 0.3356, 0.0001], ["Si", 0.3367, 0.6692, 0.0003], ["Si", 0.335, 0.1674, 0.0006], ["Si", 0.5028, 0.5032, 0.0018], ["Si", 0.6687, 0.8359, 0.0003], ["Si", 0.5019, 0.0002, 0.002], ["Si", 0.6707, 0.3398, 0.9983], ["Si", 0.8347, 0.6675, 0.9999], ["Si", 0.8325, 0.1676, 0.9995], ["C", 0.1697, 0.6703, 0.0129], ["C", 0.3363, 0.0024, 0.0146], ["C", 0.1691, 0.1699, 0.014], ["C", 0.3349, 0.5021, 0.014], ["C", 0.5023, 0.8335, 0.0147], ["C", 0.5024, 0.3352, 0.0131], ["C", 0.6701, 0.6704, 0.0141], ["C", 0.8356, 0.0021, 0.0132], ["C", 0.668, 0.1712, 0.0131], ["C", 0.8359, 0.5023, 0.0136], ["C", 0.0025, 0.8353, 0.0127], ["C", 0.9991, 0.3334, 0.0137], ["Si", 0.1673, 0.6676, 0.0547], ["Si", 0.3335, 0.0001, 0.0554], ["Si", 0.1669, 0.1673, 0.0551], ["Si", 0.3333, 0.5004, 0.0552], ["Si", 0.5001, 0.8326, 0.0555], ["Si", 0.5005, 0.3332, 0.0549], ["Si", 0.6675, 0.6677, 0.0553], ["Si", 0.8338, 0.0003, 0.0549], ["Si", 0.6672, 0.1683, 0.0548], ["Si", 0.8336, 0.5, 0.0549], ["Si", 0.0004, 0.8333, 0.0547], ["Si", 0.9993, 0.3328, 0.0549], ["C", 0.1667, 0.5, 0.0688], ["C", 0.3333, 0.8333, 0.0688], ["C", 0.1667, 1.0, 0.0688], ["C", 0.3333, 0.3333, 0.0688], ["C", 0.5, 0.6667, 0.0688], ["C", 0.5, 0.1667, 0.0688], ["C", 0.6667, 0.5, 0.0688], ["C", 0.8333, 0.8333, 0.0688], ["C", 0.6667, 1.0, 0.0688], ["C", 0.8333, 0.3333, 0.0688], ["C", 0.0, 0.6667, 0.0688], ["C", 0.0, 0.1667, 0.0688], ["Si", 0.1667, 0.5, 0.1103], ["Si", 0.3333, 0.8333, 0.1103], ["Si", 0.1667, 1.0, 0.1103], ["Si", 0.3333, 0.3333, 0.1103], ["Si", 0.5, 0.6667, 0.1103], ["Si", 0.5, 0.1667, 0.1103], ["Si", 0.6667, 0.5, 0.1103], ["Si", 0.8333, 0.8333, 0.1103], ["Si", 0.6667, 1.0, 0.1103], ["Si", 0.8333, 0.3333, 0.1103], ["Si", 0.0, 0.6667, 0.1103], ["Si", 0.0, 0.1667, 0.1103], ["C", 0.1667, 0.6667, 0.1241], ["C", 0.3333, 0.0, 0.1241], ["C", 0.1667, 0.1667, 0.1241], ["C", 0.3333, 0.5, 0.1241], ["C", 0.5, 0.8333, 0.1241], ["C", 0.5, 0.3333, 0.1241], ["C", 0.6667, 0.6667, 0.1241], ["C", 0.8333, 0.0, 0.1241], ["C", 0.6667, 0.1667, 0.1241], ["C", 0.8333, 0.5, 0.1241], ["C", 0.0, 0.8333, 0.1241], ["C", 0.0, 0.3333, 0.1241], ["Si", 0.1667, 0.6667, 0.1655], ["Si", 0.3333, 0.0, 0.1655], ["Si", 0.1667, 0.1667, 0.1655], ["Si", 0.3333, 0.5, 0.1655], ["Si", 0.5, 0.8333, 0.1655], ["Si", 0.5, 0.3333, 0.1655], ["Si", 0.6667, 0.6667, 0.1655], ["Si", 0.8333, 0.0, 0.1655], ["Si", 0.6667, 0.1667, 0.1655], ["Si", 0.8333, 0.5, 0.1655], ["Si", 0.0, 0.8333, 0.1655], ["Si", 0.0, 0.3333, 0.1655], ["C", 1.0, 0.5, 0.1791], ["C", 0.1667, 0.8333, 0.1791], ["C", 0.0, 0.0, 0.1791], ["C", 0.1667, 0.3333, 0.1791], ["C", 0.3333, 0.6667, 0.1791], ["C", 0.3333, 0.1667, 0.1791], ["C", 0.5, 0.5, 0.1791], ["C", 0.6667, 0.8333, 0.1791], ["C", 0.5, 1.0, 0.1791], ["C", 0.6667, 0.3333, 0.1791], ["C", 0.8333, 0.6667, 0.1791], ["C", 0.8333, 0.1667, 0.1791], ["Si", 1.0, 0.5, 0.2206], ["Si", 0.1667, 0.8333, 0.2206], ["Si", 0.0, 0.0, 0.2206], ["Si", 0.1667, 0.3333, 0.2206], ["Si", 0.3333, 0.6667, 0.2206], ["Si", 0.3333, 0.1667, 0.2206], ["Si", 0.5, 0.5, 0.2206], ["Si", 0.6667, 0.8333, 0.2206], ["Si", 0.5, 1.0, 0.2206], ["Si", 0.6667, 0.3333, 0.2206], ["Si", 0.8333, 0.6667, 0.2206], ["Si", 0.8333, 0.1667, 0.2206], ["C", 0.1667, 0.6667, 0.2344], ["C", 0.3333, 0.0, 0.2344], ["C", 0.1667, 0.1667, 0.2344], ["C", 0.3333, 0.5, 0.2344], ["C", 0.5, 0.8333, 0.2344], ["C", 0.5, 0.3333, 0.2344], ["C", 0.6667, 0.6667, 0.2344], ["C", 0.8333, 0.0, 0.2344], ["C", 0.6667, 0.1667, 0.2344], ["C", 0.8333, 0.5, 0.2344], ["C", 0.0, 0.8333, 0.2344], ["C", 0.0, 0.3333, 0.2344], ["H", 0.1667, 0.6667, 0.2579], ["H", 0.3333, 0.0, 0.2579], ["H", 0.1667, 0.1667, 0.2579], ["H", 0.3333, 0.5, 0.2579], ["H", 0.5, 0.8333, 0.2579], ["H", 0.5, 0.3333, 0.2579], ["H", 0.6667, 0.6667, 0.2579], ["H", 0.8333, 0.0, 0.2579], ["H", 0.6667, 0.1667, 0.2579], ["H", 0.8333, 0.5, 0.2579], ["H", 0.0, 0.8333, 0.2579], ["H", 0.0, 0.3333, 0.2579], ["O", 0.5791, 0.0741, 0.917], ["O", 0.2257, 0.191, 0.9137], ["O", 0.308, 0.6732, 0.6355], ["O", 0.0047, 0.8683, 0.9156], ["O", 0.1992, 0.764, 0.7944], ["O", 0.1814, 0.6848, 0.9179], ["O", 0.4423, 0.2758, 0.8593], ["O", 0.3064, 0.801, 0.6895], ["O", 0.8318, 0.2882, 0.6839], ["O", 0.9347, 0.7367, 0.8169], ["O", 0.0139, 0.3515, 0.9062], ["Ta", 0.8594, 0.2891, 0.8079], ["O", 0.2888, 0.1015, 0.7327], ["O", 0.841, 0.0693, 0.9056], ["O", 0.3448, 0.1893, 0.6358], ["Ta", 0.4472, 0.8116, 0.714], ["Zr", 0.3687, 0.8769, 0.9333], ["O", 0.6128, 0.3566, 0.7325], ["Ta", 0.1694, 0.0329, 0.938], ["O", 0.9928, 0.2053, 0.8018], ["O", 0.0204, 0.0131, 0.9642], ["Ta", 0.9782, 0.2164, 0.8762], ["O", 0.6618, 0.7203, 0.8327], ["O", 0.3287, 0.6851, 0.7458], ["O", 0.5206, 0.8186, 0.9181], ["Ta", 0.0686, 0.7556, 0.8978], ["O", 0.0095, 0.5008, 0.9644], ["Ta", 0.7409, 0.9375, 0.8262], ["O", 0.4464, 0.5271, 0.867], ["Ta", 0.6251, 0.6675, 0.6669], ["Zr", 0.6509, 0.1196, 0.6664], ["O", 0.3759, 0.6405, 0.8086], ["Ta", 0.1433, 0.2018, 0.7842], ["O", 0.1127, 0.0082, 0.7966], ["O", 0.638, 0.3104, 0.6375], ["Ta", 0.4356, 0.6819, 0.8488], ["O", 0.1925, 0.8637, 0.9632], ["O", 0.346, 0.5028, 0.9179], ["Ta", 0.697, 0.0188, 0.9334], ["O", 0.0105, 0.6812, 0.6807], ["Ta", 0.1512, 0.8746, 0.8172], ["O", 0.5011, 0.6796, 0.6946], ["O", 0.6815, 0.365, 0.9623], ["Ta", 0.2274, 0.5854, 0.7817], ["O", 0.516, 0.5204, 0.966], ["O", 0.5025, 0.983, 0.9667], ["Ta", 0.4865, 0.3169, 0.6643], ["Ta", 0.7211, 0.5162, 0.9334], ["O", 0.4998, 0.2027, 0.7758], ["O", 0.8058, 0.609, 0.7649], ["Ta", 0.9738, 0.822, 0.6629], ["O", 0.6405, 0.7984, 0.6359], ["O", 0.6001, 0.4748, 0.8002], ["O", 0.0, 0.9738, 0.6355], ["O", 0.5093, 0.0016, 0.6354], ["O", 0.783, 0.8663, 0.7886], ["O", 0.0844, 0.1514, 0.7447], ["Ta", 0.5136, 0.652, 0.9371], ["O", 0.3437, 0.6703, 0.9632], ["O", 0.5738, 0.8863, 0.8498], ["O", 0.8947, 0.0298, 0.8512], ["O", 0.5017, 0.4945, 0.6365], ["O", 0.6903, 0.3159, 0.8164], ["O", 0.8203, 0.6748, 0.6358], ["O", 0.1119, 0.8155, 0.8588], ["Ta", 0.9997, 0.3192, 0.6648], ["O", 0.0275, 0.1887, 0.6879], ["O", 0.6718, 0.6626, 0.9187], ["O", 0.8137, 0.1513, 0.9637], ["O", 0.3294, 0.2925, 0.6898], ["Ta", 0.7605, 0.6864, 0.8003], ["O", 0.4843, 0.9789, 0.7382], ["O", 0.721, 0.0825, 0.8065], ["O", 0.9044, 0.2973, 0.8496], ["Ta", 0.4698, 0.2427, 0.82], ["Ta", 0.1622, 0.6604, 0.663], ["O", 0.2628, 0.9523, 0.91], ["O", 0.8063, 0.7939, 0.6838], ["O", 0.6144, 0.9622, 0.6933], ["O", 0.1649, 0.3478, 0.9648], ["O", 0.6196, 0.4965, 0.6818], ["O", 0.8083, 0.3207, 0.7676], ["O", 0.8238, 0.6547, 0.964], ["O", 0.1345, 0.4964, 0.6841], ["O", 0.3221, 0.2729, 0.8055], ["Ta", 0.6931, 0.4066, 0.7701], ["O", 0.3489, 0.041, 0.8238], ["O", 0.2827, 0.6738, 0.8646], ["Zr", 0.1422, 0.4796, 0.9368], ["O", 0.6597, 0.8366, 0.9637], ["O", 0.8812, 0.5764, 0.9075], ["Ta", 0.1585, 0.1457, 0.7073], ["O", 0.1372, 0.3224, 0.6354], ["O", 0.1715, 0.2832, 0.868], ["Ta", 0.3727, 0.3532, 0.8891], ["O", 0.3231, 0.1523, 0.9649], ["O", 0.537, 0.3906, 0.9125], ["O", 0.0092, 0.4939, 0.6361], ["O", 0.1, 0.9685, 0.6902], ["O", 0.137, 0.8083, 0.6355], ["O", 0.0374, 0.4751, 0.7987], ["Ta", 0.4758, 0.1493, 0.7351], ["O", 0.8332, 0.1741, 0.636], ["O", 0.2202, 0.4102, 0.7726], ["O", 0.5103, 0.1771, 0.6888]]}, "definitions": "The barrier for holes is the channel's valence edge less the insulator's, and that for electrons is the insulator's conduction edge less the channel's. By our own rule, the glass's valence edge passes over one filled level for every 20 anions, which in oxides usually puts it 0.2 to 0.7 eV under the highest, and with nitrogen can put it further. Its conduction edge passes over up to as many empty levels that are spread over fewer than ten atoms.", "notes_on_the_results": {"known_limit": "Against 12 measured cases on GaN and SiC, ten of this method's conduction edges were within about 0.8 eV, as often high as low. MgO's was about 3 eV too low, and that of an oxide of Al and Ti 1.5 eV too high. So a change in the barrier for electrons between insulators was no better than predicting none. "}, "run_times": ["r²SCAN and HSE06 on the channel's crystal (8 atoms): 8 s on 16 vCPUs (Intel Xeon).", "melt, quench and vibrations of the glass with PET-MAD, 6 runs (100 atoms): 765 to 1,054 s each on 4 vCPUs (Intel Xeon).", "r²SCAN relaxation of the glass in the DFT code, 6 runs (100 atoms): 142 to 385 s each on 16 vCPUs (AMD EPYC, Intel Xeon).", "levels of the glass in the DFT code, once with HSE06 and twice with dielectric-dependent PBE0, 6 runs (100 atoms): 244 to 753 s each on 16 vCPUs (AMD EPYC, Intel Xeon).", "melt and quench of the insulator on the channel with PET-MAD, 10 runs (273 atoms): 821 to 1,779 s each on 16 vCPUs (AMD EPYC, Intel Xeon).", "r²SCAN relaxation of the stack in the DFT code, 10 runs (369 atoms): 221 to 533 s each on 16 vCPUs (AMD EPYC, Intel Xeon)."]}